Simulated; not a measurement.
{"formula": "Sc2Rh2Ga3Al", "space_group": "Cm", "property": "electric field gradients and quadrupole couplings", "method": {"name": "r²SCAN", "program": "dft", "known_error": "In our tests on 74 crystals, 83 quadrupole couplings of various elements lay typically 10% from the measured ones, and within 25% four times in five, though small ones can be far off."}, "notes": ["The gradients are for atoms at rest. Vzz is the tensor's principal value of largest size. A coupling is the size of eQVzz/h, for the isotope's tabulated quadrupole moment Q (Stone, IAEA, INDC(NDS)-0833, 2021). A site's number counts its element's sites in the structure's order."], "caution": "Some of these results are doubtful; see the notes after them.", "structure": {"cell": {"a": 9.573, "b": 4.187, "c": 6.635, "beta": 90.34}, "sites": [["Sc", "2a", 0, 0, 0], ["Sc", "2a", 0.1544, 0, 0.505], ["Rh", "2a", 0.2788, 0, 0.0001], ["Rh", "2a", 0.8704, 0, 0.5035], ["Ga", "2a", 0.442, 0, 0.6988], ["Ga", "2a", 0.442, 0, 0.3012], ["Ga", "2a", 0.7086, 0, 0.8015], ["Al", "2a", 0.7184, 0, 0.1975]], "relaxed_in": "r²SCAN", "starting_structure": "a calculated one from the Open Quantum Materials Database"}, "values": {"sites": {"Sc1": {"Vzz_1e21_V_per_m2": -3.65, "asymmetry": 0.59, "isotope": "45Sc", "quadrupole_coupling_size_MHz": 19.4, "highest_NQR_line_MHz": 4.0}, "Sc2": {"Vzz_1e21_V_per_m2": -3.06, "asymmetry": 0.91, "isotope": "45Sc", "quadrupole_coupling_size_MHz": 16.3, "highest_NQR_line_MHz": 3.18}, "Rh1": {"Vzz_1e21_V_per_m2": -3.96, "asymmetry": 0.6}, "Rh2": {"Vzz_1e21_V_per_m2": -4.02, "asymmetry": 0.73}, "Ga1": {"Vzz_1e21_V_per_m2": 4.9, "asymmetry": 0.26, "isotope": "69Ga", "quadrupole_coupling_size_MHz": 20.3, "highest_NQR_line_MHz": 10.2}, "Ga2": {"Vzz_1e21_V_per_m2": 3.97, "asymmetry": 0.04, "isotope": "69Ga", "quadrupole_coupling_size_MHz": 16.4, "highest_NQR_line_MHz": 8.21}, "Ga3": {"Vzz_1e21_V_per_m2": 5.41, "asymmetry": 0.2, "isotope": "69Ga", "quadrupole_coupling_size_MHz": 22.4, "highest_NQR_line_MHz": 11.3}, "Al": {"Vzz_1e21_V_per_m2": 1.95, "asymmetry": 0.21, "Vzz_axis": "along a", "isotope": "27Al", "quadrupole_coupling_size_MHz": 6.91, "highest_NQR_line_MHz": 2.05}}}, "ground_state": {"method": "r²SCAN", "program": "dft", "energy_above_hull_meV_per_atom": 103, "magnetic_order": "none"}, "notes_on_the_results": {"notes": ["By Löwdin's projections, Al's p orbital along the axis of Vzz holds 0.71 electrons, and the two across it 0.80 each on average. These counts move charge from anions to cations, so they compare only between sites with like neighbours, and to about 0.03 electron. In our tests an imbalance of under 0.2 electron followed the gradient poorly.", "At Sc1, Sc2, Rh1, Rh2, Ga1, Ga2 and Ga3, a coarser mesh of k-points may change the gradient by up to a quarter, or by 0.04 × 10²¹ V/m² where it is small.", "Where the asymmetry is near 1, Vzz's sign and axis say little."]}, "run_times": {"this_property": ["r²SCAN single point with electric field gradients, 2 runs (8 atoms): 32 s (1,350 k-points) and 81 s (3,240 k-points) on 16 vCPUs (Intel Xeon).", "r²SCAN single point (8 atoms, 768 k-points): 31 s on 16 vCPUs (Intel Xeon).", "Together these used 38 vCPU-minutes."]}}